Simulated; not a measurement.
{"formula": "Sr2CoTiO6", "space_group": "P4/mmm", "property": "orbital make-up of the electronic states", "method": {"name": "r²SCAN+U (U = 2.3 eV on Co and 1.4 eV on Ti), with Löwdin's projections of the states", "program": "our DFT code", "known_error": "In our tests on eleven compounds of Cr to Ni, VASP's U, which acts on other orbitals than our DFT code's, gave the d states 1 to 9 points more of the valence edge, in one made the lowest empty state another band's, and moved the d states' centre up by up to 0.4 eV and the anion's p down by up to 0.6 in the five where those were compared, while another choice of orbitals often changes a share by 10 to 60% of itself."}, "notes": ["Our DFT code projects the states on free atoms' orbitals, made orthogonal by Löwdin's method, and our own script averages over energy, so counts and shares are approximate.", "A shell's centre is the mean energy of the middle 80% of its filled states, over all its element's atoms, and its marks are the means around their 10% and 90% points. Its count includes its share of the bonds, so a formally empty shell has one too.", "What a shell has below the lowest energy that is counted, as in the 2s bands of N, O and F, is left out, so its count can be short.", "Energies are from the Fermi level, and states are counted down to −12 eV. A shell may have gaps between its marks, so its centre is a mean and needn't be a level. Weight in a distant band can pull a mark far out, and the centre too.", "The U lowers the filled states of the shell that it acts on and raises the empty ones, so these figures depend on its size.", "Densities of states are of both spins, and are converged to about 5%, except beside narrow peaks and in dips. Those at the Fermi level are averaged over about 0.1 eV, so beside a steep edge they take in its tail.", "The rest of the states lies in shells that aren't named, such as most elements' outer s, or in no orbital, as between the atoms. Most metals' empty p shells aren't projected on, so their neighbours' counts and shares take in part of that weight.", "The empty d shell of Sr is projected on for the shares, and not for the counts.", "The d shell of Sr is wide enough to take in part of the neighbours' states, so its weight at the Fermi level can be too high.", "The remaining notes are on the crystal's structure and ground state.", "r²SCAN+U can choose the wrong magnetic order, or give one to a crystal that really has none."], "caution": "The crystal's structure or ground state is in some doubt; see the notes after the results.", "values": {"filled_shells": {"Co 3d": {"electrons_per_atom": 6.7, "centre_eV": -5.37, "lower_mark_eV": -7.2, "upper_mark_eV": -1.8}, "Ti 3d": {"electrons_per_atom": 1.9, "centre_eV": -3.76, "lower_mark_eV": -4.9, "upper_mark_eV": -2.0}, "O 2p": {"electrons_per_atom": 5.1, "centre_eV": -2.63, "lower_mark_eV": -5.0, "upper_mark_eV": -0.8}}, "states_at_the_fermi_level_per_eV_per_atom": 0.072, "mean_states_per_eV_per_atom_in_ranges_from_the_fermi_level": {"−1.5 to 0 eV": 0.65, "−0.3 to 0 eV": 0.095, "0 to 0.3 eV": 0.074, "0 to 1.5 eV": 0.22}, "shares_at_the_fermi_level_percent": {"O 2p": 73, "Co 3d": 19, "Ti 3d": 3, "the rest": 5}, "states_at_the_fermi_level_per_eV_per_atom_of_its_element": {"Sr 4d": 0.001, "Co 3d": 0.14, "Ti 3d": 0.021, "O 2p": 0.088}}, "structure": {"cell": {"a": 3.906, "c": 7.613}, "sites": [["Sr", "2g", 0, 0, 0.2383], ["Co", "1c", 0.5, 0.5, 0], ["Ti", "1d", 0.5, 0.5, 0.5], ["O", "2e", 0, 0.5, 0.5], ["O", "2f", 0, 0.5, 0], ["O", "2h", 0.5, 0.5, 0.2437]], "relaxed_in": "r²SCAN+U (U = 2.3 eV on Co and 1.4 eV on Ti)", "starting_structure": "a guess, made by putting other elements into a known structure and scaling its cell"}, "ground_state": {"method": "r²SCAN+U", "program": "our DFT code", "energy_above_hull_meV_per_atom": 48, "magnetic_order": "ferromagnetic"}, "notes_on_the_results": {"notes": ["Within 1.5 eV of the Fermi level the density of states, per eV and atom and averaged over about 0.1 eV, is highest (1.15) at −1.35 eV. It stays above half of that from −2.03 to −0.58 eV, which reaches beyond those 1.5 eV. Within 1.5 eV of the Fermi level it is lowest (0.072) at the Fermi level.", "The remaining notes are on the crystal's structure and ground state.", "The Co ions lie on a symmetry axis and, by a rough count from the net moment, may have their d level partly filled, and no run started from a Jahn–Teller distortion that alternates from ion to ion. So r²SCAN+U could have missed a gap that needs such a distortion, or an order of the orbitals or charges.", "The electrons with a U may settle in several states, and this is the lowest that a search found in this cell.", "The crystal comes out as a metal with its U, which suits insulators: a U favours moments, and an order of charges or orbitals that would open a gap can be missed."]}, "run_times": {"this_property": ["Our DFT code, r²SCAN+U single point with density of states, 2 runs (10 atoms, 405 k-points, 2,601-point k-mesh for the density of states, spin-polarised): 29 to 30 s each on 16 vCPUs (Intel Xeon).", "Of these, the runs added for the analysis of the shells (methods run: r²SCAN+U) used 8.0 vCPU-minutes.", "Of these, the runs added for the analysis of the Fermi level (methods run: r²SCAN+U) used 7.7 vCPU-minutes.", "A calculation may also rest on runs that weren't added for it."]}}